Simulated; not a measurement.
{"formula": "SmMn2Si2", "space_group": "I4/mmm", "property": "altermagnetism and spin splitting", "method": {"name": "r²SCAN", "program": "our DFT code", "known_error": "Its classing of a given order agreed with a second analysis for all 137 antiferromagnets in our tests, so it is as sure as the calculated order and structure."}, "notes": ["In the calculated order, spins are opposed in all of the Mn–Mn pairs at 2.88 Å and in none at 4.08 Å. The real crystal's pattern can be another.", "The class leaves out the moments of the 4f electrons that are held in the core, and so holds only while those have no order of their own.", "The remaining notes are on the crystal's structure and ground state.", "Sm is calculated as trivalent, with its 4f electrons held in the core, so their moment and levels are left out. Its PAW file is pslibrary's, regenerated with an added f projector that was set by agreement with VASP.", "r²SCAN can give a metal moments that are too large, or that the real one lacks, and can choose the wrong order.", "r²SCAN's large moments on Mn made several metals' volumes over 5% too large in our tests."], "structure": {"cell": {"a": 4.08, "c": 10.419}, "sites": [["Sm", "2a", 0, 0, 0], ["Mn", "4d", 0, 0.5, 0.25], ["Si", "4e", 0, 0, 0.3836]], "relaxed_in": "r²SCAN", "starting_structure": "a calculated one from the Materials Project"}, "values": {"is_altermagnet_without_4f_moments": false, "largest_spin_moment_within_a_sphere_without_4f_moments_μB": 3.35}, "ground_state": {"method": "r²SCAN", "program": "our DFT code", "energy_above_hull_meV_per_atom": 0, "magnetic_order_without_4f_moments": "antiferromagnetic"}, "notes_on_the_results": {"notes": ["It isn't an altermagnet, since an inversion takes one spin's atoms to the other's, which makes the two spins' bands the same at every k-point. None of the orders that were searched is one."]}}